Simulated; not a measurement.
{"formula": "Cs3Sb2Br9", "space_group": "P-3m1", "property": "refractive index and optical absorption", "method": {"name": "r²SCAN+rVV10 by independent particles, moved to HSE06's gap, without excitons, local fields, phonons or spin–orbit coupling", "program": "dft", "known_error": "In our tests on 54 crystals with direct gaps over 1.2 eV, it missed the refractive index measured below the gap by 3% on average, while Abbe numbers were about a quarter too high, and absorption near the edge was often only half the measured."}, "notes": ["If p, d or f levels of Sb form a band edge, spin–orbit coupling mixes them, which can shrink the spread between polarisations.", "The onsets share the error of HSE06's gap. In our tests on 31 oxides and halides of Zn, Cd, Ga, In, Ge, Sn or Sb, HSE06's gap was nearly always narrower than the measured one, by 0.55 eV on average.", "The remaining notes are on the crystal's structure and ground state.", "The gap of a halide in r²SCAN+rVV10 is typically 25 to 35% too narrow, by our tests.", "With spin–orbit coupling a gap in r²SCAN+rVV10 is usually too narrow, so it needn't be nearer the real one than the gap without."], "caution": "Some of these results are doubtful; see the notes after them.", "structure": {"cell": {"a": 7.829, "c": 9.668}, "sites": [["Cs", "1a", 0, 0, 0], ["Cs", "2d", "1/3", "2/3", 0.3305], ["Sb", "2d", "1/3", "2/3", 0.8087], ["Br", "3e", 0.5, 0, 0], ["Br", "6i", 0.1676, 0.8324, 0.6602]], "relaxed_in": "r²SCAN+rVV10", "starting_structure": "a measured one from the Crystallography Open Database"}, "values": {"refractive_index_at_long_wavelengths": 2.18, "electronic_permittivity": 4.77, "refractive_index_at_589_nm": 2.44, "refractive_index_at_589_nm_by_polarisation": {"across c": 2.43, "along c": 2.45}, "birefringence_at_long_wavelengths": 0.008, "birefringence_at_589_nm": 0.018, "abbe_number": null, "onset_of_direct_absorption_at_1_per_μm_eV": 2.43, "onset_above_band_gap_eV": 0.05, "onset_of_direct_absorption_at_10_per_μm_eV": 2.74, "direct_absorption_at_589_nm_per_μm": 0, "efficiency_of_an_ideal_solar_cell_0.5_μm_thick_by_direct_absorption_percent": 13.3}, "measured": ["The measured optical gap is 2.52 eV, at an unstated temperature, on a precipitated powder, taken here to be of the form with space group P-3m1 (Stroyuk et al., 2025).", "A measured optical gap includes the effect of vibrations, which usually narrow it, by as much as 1 eV in the widest gaps. The exciton's binding lowers it too, and only some calculations include that. It can lie above a calculated one where the gap is indirect or forbidden, or where it is read from a Tauc plot, which depends on the kind of transition that is assumed."], "ground_state": {"method": "r²SCAN+rVV10", "program": "dft", "energy_above_hull_meV_per_atom": 0, "magnetic_order": "none"}, "notes_on_the_results": {"notes": ["Every transition is moved up by 0.37 eV, which makes the least direct gap 2.38 eV, as in HSE06. That is also its band gap.", "The transition across r²SCAN+rVV10's least direct gap, at Γ, is allowed: its Kane energy 2|p|²/m is 2.20 eV, as a mean over polarisations (0.00 across c and 6.6 along c).", "Some polarisation reaches 1 per μm at 2.39 eV, and at 2.66 eV all of them do, a spread of 0.27 eV. By axis, it is first reached at 2.66 eV across c and 2.39 eV along c.", "Up to 9 eV, the mean ε₂, smoothed, has peaks of 5.9 at 3.2 eV, 3.9 at 4.3 eV, 5.0 at 5.2 eV and 5.1 at 8.2 eV.", "The mean index rises by 0.3712 from 656 to 486 nm, for an Abbe number of 3.9, which doesn't count, since the crystal absorbs at or near those wavelengths.", "Sunlight (AM1.5G) offers 7.7 mA/cm² above the band gap of 2.38 eV, of which a film 500 nm thick on a mirror, with no reflection at its front, absorbs 6.9. With only the radiative loss of a perfect absorber with that gap, a film's efficiency would be 13.3%.", "Spin–orbit coupling, which is left out, narrows the least direct gap by 0.11 eV, and may move the onsets by as much."]}, "run_times": {"this_property": ["HSE06 single point with band energies (14 atoms, 18 k-points, bands at 2 k-points): 17 s on 16 vCPUs (Intel Xeon).", "r²SCAN+rVV10 single point with independent-particle optics, 2 runs (14 atoms, 36 k-points): 20 s (1 k-point for the optics, 30 empty bands) and 8.8 min (87 empty bands) on 4 vCPUs.", "Together these used 41 vCPU-minutes."]}}